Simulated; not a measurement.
{"material": "amorphous SiO₂/largely crystalline HfO₂ with an oxide layer of 75% Sc and 25% Al", "family": "dipole layers between amorphous silica and largely crystalline hafnia", "design": {"dopant": "Sc", "codopant": "Al", "share": 25}, "added_cations_1e14_per_cm2": {"Al": 1.81, "Sc": 5.44}, "method": "Learned potentials made this structure. NEP89 quenched the two films, and PET-MAD relaxed them, and then, with every mass set to 25 u, melted the middle of the stack at 5000 K, held it at 3200 K for 4.5 ps, cooled it to 1400 K in 9 ps and then to 100 K, and relaxed it. r²SCAN at 500 eV (PAW, Γ point, dipole correction) then relaxed it for up to 12 steps, towards 0.12 eV/Å. Atoms tagged 0 stayed where the potentials put them, and those tagged 2 moved as one body. The undoped stacks' and crystalline oxides' values were calculated beforehand in the DFT code, with the same PAW files. A threshold shift is the vacuum step of a blank, which is the same stack with a layer of HfO₂, less this stack's.", "check_against_measurements": "This method missed its check: for six elements, differences between mean shifts were 0.32 V off, where 0.25 was allowed and predicting no change gives 0.44. That supports a large change's direction, and not its size. The other quantities are unchecked. Measured with Al alone, in other stacks: +40 mV for each 10¹⁴/cm² (Suarez-Segovia et al., IEEE Electron Device Letters), and +0.12 V for 0.56 nm of its oxide (Zheng et al., IEEE Transactions on Electron Devices, 2022). Measured with Sc alone, in other stacks: −0.05 V for a whole film of its oxide, with fixed charge taken out (Adachi et al., ECS Transactions 11(4), 157, 2007).", "limits": "There is no silicon channel, gate metal or fixed charge, and the layer was put at the interface by hand. The potentials have no explicit long-range electrostatics. PET-MAD's energies favour large dipoles more than r²SCAN's do, so it probably exaggerates differences between layers. The slab's free faces can set its gap. The melt's height is fixed by an assumed volume for each oxide, which the added thickness mostly repeats.", "note": "This is one small glass. Its step scatters from glass to glass by 0.6 to 1.2 V, depending on the layer, so only the mean of many is a prediction. A state's shares are as the DFT code divides it among the atoms, and another division would give other shares.", "zero_of_the_shifts": "The blank only adds HfO₂ to HfO₂, which should shift nothing, yet its vacuum step lies 0.26 ± 0.05 V from that of the stack with no layer, for an unknown cause. So the zero of these shifts is unsure by about that much, and those from the blank were mostly more negative than the measured ones. This layer's mean shift is negative from the blank and positive from the stack with no layer, so the calculation doesn't show which way it moves a threshold.", "threshold_shift_of_all_cells_V": {"mean": -0.063, "standard_error": 0.067, "cells": 127, "mean_from_the_stack_with_no_layer": 0.198}, "r2SCAN": {"vacuum_step_hafnia_less_silica_eV": -0.647, "slab_gap_eV": 3.438, "highest_filled_state_shares": {"Si": 0.0, "O": 0.94, "Hf": 0.06, "Sc": 0.0, "Al": 0.0}, "lowest_empty_state_shares": {"Si": 0.0, "O": 0.39, "Hf": 0.61, "Sc": 0.0, "Al": 0.0}, "threshold_shift_V": -0.513, "largest_force_left_eV_per_angstrom": 0.109, "dopants": {"Al": {"effective_coordination_number": 3.98, "oxygen_bond_angstrom": 1.765, "share_of_its_oxygens_on_Si": 0.5, "share_of_its_oxygens_on_Hf": 0.25}, "Sc": {"effective_coordination_number": 4.53, "oxygen_bond_angstrom": 2.059, "share_of_its_oxygens_on_Si": 0.43, "share_of_its_oxygens_on_Hf": 0.43}}, "Si_O_Si_bridges": 42, "oxygens_on_one_Si": 12, "O_O_bonds": 0}, "structure_from_the_learned_potentials": {"cell_angstrom": [10.5, 10.5, 29.0], "elements": "Si Si O O Si O Si O Si Si O O O O O O Si O O Si O O Si O O O O O Si O O O O Si O O Si Si O O Si O Si Si O O Si Si O O O O O O Si O O O O O O O Si O O Si O Si Si O O Si O O O O O O Hf O Hf O O O Hf O O O O O O O Hf O O Hf O O O Hf O Hf Hf Hf Hf O Hf O Hf Hf O Hf O O O O O Hf O O Hf Hf O O Hf Hf O O O O O O O O O Hf Hf O O O Hf O Hf Hf O Sc O O O Sc O Sc O Sc O O Sc Sc O O Al O Al O", "tags": "01010000111000011101111001001111111001100001110001010110001110011110111022211112211121111122122211112122122121122121211221212111121112221121111211111111111111111111", "positions_angstrom": [[4.026, 0.804, 6.14], [9.261, 3.958, 10.647], [7.85, 9.579, 5.294], [7.444, 6.679, 10.122], [6.425, 9.243, 6.052], [7.815, 1.216, 8.508], [9.622, 6.257, 5.969], [5.628, 2.714, 8.788], [4.393, 7.871, 10.739], [2.882, 2.476, 10.808], [2.034, 2.695, 12.161], [0.784, 2.546, 5.449], [5.471, 4.987, 5.501], [0.204, 5.222, 5.269], [9.85, 6.064, 7.588], [5.076, 7.511, 9.294], [7.038, 2.253, 9.49], [1.91, 9.492, 8.941], [6.724, 6.075, 7.561], [6.224, 6.37, 9.093], [0.015, 4.37, 9.715], [3.31, 3.814, 10.009], [1.781, 2.214, 13.731], [9.876, 7.841, 5.622], [8.093, 5.905, 5.46], [6.43, 9.05, 13.427], [2.8, 4.302, 5.389], [1.184, 4.244, 7.462], [8.042, 6.584, 11.611], [6.784, 1.635, 10.979], [1.488, 6.545, 8.858], [2.085, 1.568, 9.719], [6.585, 10.5, 15.659], [4.627, 3.971, 9.072], [5.572, 5.055, 9.754], [3.598, 0.368, 7.674], [8.024, 10.09, 8.418], [1.561, 8.041, 9.577], [7.237, 6.258, 12.981], [4.524, 2.376, 5.984], [1.084, 0.961, 5.752], [5.212, 10.276, 5.668], [9.383, 9.387, 5.864], [5.626, 2.025, 12.078], [9.65, 2.948, 11.808], [4.27, 1.802, 11.203], [1.238, 4.073, 5.85], [2.177, 0.593, 8.462], [4.113, 4.438, 7.641], [6.768, 8.368, 17.536], [6.049, 7.687, 5.653], [2.74, 7.881, 10.708], [2.629, 0.649, 5.272], [8.278, 9.46, 9.864], [7.47, 9.837, 14.427], [6.734, 9.429, 7.654], [9.28, 9.691, 7.469], [1.032, 0.646, 7.34], [8.018, 3.55, 9.71], [0.344, 2.877, 14.099], [0.084, 8.116, 10.22], [10.432, 10.447, 5.171], [4.257, 4.004, 6.084], [5.05, 9.34, 11.142], [9.14, 5.35, 11.561], [9.46, 9.045, 10.906], [10.082, 10.33, 11.576], [0.467, 5.274, 8.482], [5.128, 9.693, 12.726], [8.763, 7.991, 11.962], [9.471, 7.34, 17.408], [6.55, 6.152, 5.967], [5.436, 9.813, 23.017], [7.901, 8.394, 21.674], [2.886, 9.936, 23.13], [9.242, 9.845, 18.723], [5.154, 3.454, 15.434], [0.135, 1.137, 21.097], [0.066, 4.481, 19.073], [10.409, 9.964, 23.173], [9.737, 1.39, 22.82], [3.783, 1.518, 17.431], [0.086, 8.166, 21.028], [4.596, 6.844, 11.954], [9.504, 4.727, 22.687], [8.304, 0.537, 13.777], [1.254, 2.954, 19.335], [4.275, 5.885, 14.553], [6.968, 6.636, 19.522], [0.154, 4.854, 21.041], [2.997, 6.594, 23.058], [7.925, 4.542, 21.503], [4.978, 1.545, 19.184], [0.501, 3.053, 22.967], [8.37, 6.419, 23.148], [6.657, 9.998, 21.447], [8.424, 8.616, 14.94], [1.62, 5.799, 16.24], [5.346, 5.066, 21.083], [3.146, 4.568, 15.513], [5.465, 1.338, 21.211], [5.196, 8.365, 18.882], [4.14, 8.276, 22.568], [1.83, 3.049, 21.441], [7.633, 6.421, 17.568], [2.653, 8.303, 21.154], [1.542, 10.0, 21.524], [3.915, 3.13, 19.584], [4.192, 1.09, 22.821], [10.432, 1.175, 18.827], [4.188, 6.621, 19.217], [9.562, 8.069, 22.725], [0.31, 6.479, 23.029], [5.373, 8.386, 20.938], [2.731, 4.841, 21.214], [3.728, 9.125, 13.292], [5.718, 1.78, 23.829], [4.981, 4.714, 19.092], [6.258, 1.611, 17.47], [8.588, 2.999, 23.529], [6.866, 6.368, 21.631], [7.742, 3.13, 18.153], [7.976, 0.909, 22.099], [7.171, 6.062, 15.557], [4.26, 4.977, 22.722], [4.856, 1.486, 15.798], [3.829, 8.359, 17.385], [1.294, 9.966, 19.429], [1.318, 8.442, 17.266], [3.417, 3.054, 22.892], [6.481, 3.02, 19.638], [9.281, 2.915, 19.462], [3.667, 4.895, 17.394], [5.489, 6.806, 23.005], [2.67, 1.185, 21.3], [1.624, 6.504, 21.46], [7.532, 10.342, 17.598], [6.597, 10.285, 19.383], [5.949, 4.332, 23.509], [4.069, 10.148, 19.134], [2.683, 10.195, 17.579], [1.075, 0.883, 17.307], [0.058, 8.323, 18.818], [6.778, 2.847, 22.589], [1.123, 6.42, 19.226], [9.842, 1.219, 12.876], [5.901, 3.419, 12.78], [1.634, 8.198, 14.382], [5.332, 0.797, 13.174], [0.072, 4.728, 13.282], [1.903, 5.298, 13.539], [0.418, 7.276, 15.696], [9.029, 4.793, 17.79], [3.091, 6.946, 13.266], [3.376, 10.447, 15.586], [6.458, 4.704, 17.69], [2.736, 6.724, 17.796], [5.979, 4.871, 14.219], [2.935, 2.619, 14.765], [1.447, 0.616, 13.656], [8.131, 6.956, 14.4], [9.729, 6.18, 14.372], [2.422, 9.759, 14.294], [8.801, 1.456, 17.461]]}, "structure_after_r2SCAN": {"cell_angstrom": [10.5, 10.5, 29.0], "elements": "Si Si O O Si O Si O Si Si O O O O O O Si O O Si O O Si O O O O O Si O O O O Si O O Si Si O O Si O Si Si O O Si Si O O O O O O Si O O O O O O O Si O O Si O Si Si O O Si O O O O O O Hf O Hf O O O Hf O O O O O O O Hf O O Hf O O O Hf O Hf Hf Hf Hf O Hf O Hf Hf O Hf O O O O O Hf O O Hf Hf O O Hf Hf O O O O O O O O O Hf Hf O O O Hf O Hf Hf O Sc O O O Sc O Sc O Sc O O Sc Sc O O Al O Al O", "tags": "01010000111000011101111001001111111001100001110001010110001110011110111022211112211121111122122211112122122121122121211221212111121112221121111211111111111111111111", "positions_angstrom": [[4.026, 0.804, 6.14], [9.251, 3.971, 10.642], [7.85, 9.579, 5.294], [7.418, 6.705, 10.116], [6.425, 9.243, 6.052], [7.815, 1.216, 8.508], [9.622, 6.257, 5.969], [5.628, 2.714, 8.788], [4.371, 7.848, 10.721], [2.883, 2.454, 10.809], [2.018, 2.636, 12.156], [0.784, 2.546, 5.449], [5.471, 4.987, 5.501], [0.204, 5.222, 5.269], [9.85, 6.064, 7.588], [5.033, 7.485, 9.264], [7.032, 2.243, 9.493], [1.907, 9.494, 8.934], [6.724, 6.075, 7.561], [6.208, 6.371, 9.087], [0.006, 4.352, 9.698], [3.318, 3.798, 10.024], [1.774, 2.135, 13.724], [9.876, 7.841, 5.622], [8.093, 5.905, 5.46], [6.426, 8.991, 13.382], [2.8, 4.302, 5.389], [1.184, 4.244, 7.462], [8.032, 6.597, 11.599], [6.78, 1.583, 10.962], [1.482, 6.54, 8.865], [2.075, 1.573, 9.708], [6.574, 10.406, 15.623], [4.626, 3.967, 9.075], [5.574, 5.05, 9.75], [3.598, 0.368, 7.674], [8.024, 10.09, 8.418], [1.55, 8.045, 9.573], [7.234, 6.228, 12.96], [4.524, 2.376, 5.984], [1.084, 0.961, 5.752], [5.212, 10.276, 5.668], [9.383, 9.387, 5.864], [5.625, 1.972, 12.063], [9.633, 2.979, 11.824], [4.264, 1.763, 11.195], [1.238, 4.073, 5.85], [2.177, 0.593, 8.462], [4.113, 4.438, 7.641], [6.747, 8.268, 17.507], [6.049, 7.687, 5.653], [2.725, 7.884, 10.696], [2.629, 0.649, 5.272], [8.26, 9.458, 9.86], [7.461, 9.756, 14.398], [6.734, 9.429, 7.654], [9.28, 9.691, 7.469], [1.032, 0.646, 7.34], [8.003, 3.544, 9.723], [0.348, 2.816, 14.103], [0.072, 8.129, 10.201], [10.432, 10.447, 5.171], [4.257, 4.004, 6.084], [5.042, 9.31, 11.114], [9.145, 5.378, 11.52], [9.447, 9.053, 10.895], [10.073, 10.352, 11.54], [0.467, 5.274, 8.482], [5.12, 9.644, 12.7], [8.76, 8.0, 11.952], [9.464, 7.237, 17.384], [6.55, 6.152, 5.967], [5.397, 9.712, 22.996], [7.862, 8.293, 21.653], [2.847, 9.836, 23.109], [9.224, 9.738, 18.671], [5.16, 3.36, 15.404], [0.093, 1.046, 21.072], [0.038, 4.384, 19.055], [10.37, 9.863, 23.152], [9.698, 1.289, 22.799], [3.762, 1.427, 17.405], [0.041, 8.054, 20.999], [4.586, 6.808, 11.92], [9.466, 4.626, 22.666], [8.301, 0.462, 13.756], [1.225, 2.862, 19.31], [4.263, 5.794, 14.548], [6.964, 6.547, 19.504], [0.113, 4.759, 21.015], [2.958, 6.493, 23.037], [7.887, 4.441, 21.482], [4.951, 1.442, 19.161], [0.462, 2.952, 22.946], [8.331, 6.318, 23.127], [6.618, 9.897, 21.426], [8.411, 8.538, 14.919], [1.62, 5.708, 16.195], [5.313, 4.959, 21.059], [3.143, 4.47, 15.506], [5.426, 1.237, 21.19], [5.175, 8.271, 18.857], [4.102, 8.175, 22.547], [1.792, 2.948, 21.42], [7.616, 6.32, 17.554], [2.614, 8.202, 21.133], [1.503, 9.899, 21.503], [3.882, 3.022, 19.567], [4.154, 0.989, 22.8], [10.409, 1.075, 18.786], [4.179, 6.519, 19.179], [9.524, 7.968, 22.704], [0.271, 6.378, 23.008], [5.331, 8.286, 20.916], [2.692, 4.74, 21.192], [3.724, 9.071, 13.263], [5.679, 1.679, 23.808], [4.954, 4.599, 19.073], [6.24, 1.503, 17.445], [8.549, 2.898, 23.508], [6.828, 6.267, 21.609], [7.72, 3.033, 18.135], [7.937, 0.808, 22.078], [7.172, 5.967, 15.538], [4.221, 4.876, 22.701], [4.845, 1.394, 15.787], [3.818, 8.264, 17.358], [1.261, 9.867, 19.401], [1.308, 8.346, 17.244], [3.378, 2.953, 22.87], [6.448, 2.914, 19.604], [9.257, 2.82, 19.433], [3.652, 4.786, 17.374], [5.45, 6.705, 22.983], [2.632, 1.084, 21.278], [1.585, 6.403, 21.438], [7.519, 10.231, 17.582], [6.571, 10.177, 19.359], [5.91, 4.232, 23.488], [4.035, 10.05, 19.121], [2.665, 10.097, 17.562], [1.056, 0.788, 17.27], [0.042, 8.22, 18.795], [6.739, 2.746, 22.568], [1.109, 6.32, 19.196], [9.822, 1.207, 12.871], [5.919, 3.367, 12.748], [1.642, 8.115, 14.364], [5.331, 0.743, 13.151], [0.072, 4.668, 13.255], [1.897, 5.232, 13.476], [0.411, 7.197, 15.688], [9.001, 4.701, 17.778], [3.092, 6.872, 13.263], [3.368, 10.351, 15.56], [6.434, 4.618, 17.673], [2.722, 6.623, 17.773], [5.975, 4.796, 14.221], [2.936, 2.524, 14.744], [1.432, 0.542, 13.635], [8.126, 6.874, 14.396], [9.719, 6.104, 14.357], [2.412, 9.68, 14.265], [8.781, 1.363, 17.441]]}, "run_times": ["melt and quench of 2 cells with the learned potential PET-MAD, 64 runs (164 atoms): 2,057 to 5,938 s each on 4 vCPUs (AMD EPYC, Intel Xeon).", "r²SCAN relaxation, 128 runs (164 atoms): 103 to 852 s each on 16 vCPUs (AMD EPYC, Intel Xeon).", "HSE06 single point, 4 runs (164 atoms): 403 to 654 s each on 16 vCPUs (AMD EPYC)."]}